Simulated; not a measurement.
{"formula": "AgCd2GaS4", "space_group": "Pmn2_1", "property": "core-level binding energy in X-ray photoemission", "of": {"line": "Cd 3d5/2"}, "method": {"name": "HSE06 without the valence electrons' spin–orbit coupling, with a core electron taken out of one atom in a supercell of 32 atoms, and the valence electrons relaxed (ΔSCF)", "program": "dft", "known_error": "In our tests without moments, this calculation in HSE06 put 15 measured lines of elements past Ti too low by 0.4 to 2.8 eV, so only differences between one element's crystals should be set against measurements."}, "notes": ["The hole leaves the supercell charged. The DFT code adds 0.40 eV for its periodic images, with the electrons' permittivity of 5.6 to 5.8 that it gives in r²SCAN.", "Counted from the valence band's top, an energy tells as much of that top as of the atom's charge, and a spectrum that is counted from the Fermi level would lie higher.", "The energies are the calculation's own, with no measured line to set their scale. In the supercell, the DFT code's search for a lower state of the electrons was off. Satellites, vibrations and surfaces are left out.", "The remaining notes are on the crystal's structure and ground state.", "r²SCAN puts Cu's and Ag's filled d levels too high, so such a compound's gap is typically 0.6 to 1.1 eV too narrow, and can close."], "values": {"binding_energy_from_the_valence_band_top_eV": 401.67, "counted_from": "the valence band's top"}, "structure": {"cell": {"a": 8.178, "b": 6.926, "c": 6.631}, "sites": [["Ag", "2a", 0, 0.1596, 0], ["Cd", "4b", 0.2472, 0.3239, 0.496], ["Ga", "2a", 0, 0.8228, 0.4998], ["S", "2a", 0, 0.1338, 0.6146], ["S", "2a", 0, 0.8201, 0.1557], ["S", "4b", 0.2324, 0.6749, 0.6125]], "relaxed_in": "r²SCAN", "starting_structure": "a measured one from the Crystallography Open Database"}, "ground_state": {"method": "r²SCAN", "program": "dft", "energy_above_hull_meV_per_atom": 0, "magnetic_order": "none"}, "notes_on_the_results": {"notes": ["The same calculation in plain r²SCAN gives 404.37 eV. Part of that difference is the core's own, and alike in all of the element's crystals."]}, "run_times": {"this_property": ["HSE06 single point (16 atoms, 32 k-points): 60 s on 16 vCPUs (Intel Xeon).", "r²SCAN DFPT permittivity and Born charges with their ground state (16 atoms, 54 k-points, 54-point k-mesh for the density and further k-points of its own for the field's response): 80 s on 16 vCPUs (AMD EPYC).", "pydefect, image-charge correction: 2 s on 4 vCPUs (AMD EPYC).", "HSE06 ΔSCF core-level binding energy from a ground state and a spin-polarised core-hole run (32 atoms, 16 k-points): 36 min on 32 vCPUs (AMD EPYC).", "r²SCAN single point (16 atoms, 32 k-points): 17 s on 4 vCPUs (AMD EPYC).", "r²SCAN ΔSCF core-level binding energy from a ground state and a spin-polarised core-hole run (32 atoms, 16 k-points): 54 s on 16 vCPUs (AMD EPYC).", "Together these used 20 vCPU-hours."]}}